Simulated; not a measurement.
{"series": "the step Si–Si + HF → Si–F + H–Si, at the O vacancy of amorphous SiO₂ in a stack of SiO₂ on Si(001), by its depth at interface 1, Si(001) under SiO₂", "what_changes": "its depth, and with it the local bonds and strain, which differ from site to site", "about": "These values are gathered from the members' own records, and the series may have further members that aren't given here. A pair of members is compared in the methods that have both. The methods disagree on it if two put it in opposite orders, each by more than any stated margin, and it's otherwise too close to tell if one is within that margin. Signs are counted likewise. A percentage is null where the mean size is within the margin. Agreement between methods doesn't show that they're right.", "quantities": [{"quantity": "the barrier from the start, in eV", "methods_and_checks": ["Plane-wave PAW DFT, with waves that fade out about a cutoff of 510 eV and end at 561, the one k-point (¼, ¼, ¼) and 0.01 eV of Gaussian smearing. A learned potential proposed each route, and r²SCAN and HSE06 each relaxed its ends and its elastic band, unless a member's note says otherwise. The other hybrids are single points on HSE06's path, and the other functionals on r²SCAN's. Each member has its own lowest route, so the partner atoms can differ, as well as what the series changes. A route has a start and an end. Each is this route's own local minimum, with the reactants or the products side by side, and their lowest form can lie well under it. A site alone was relaxed once from the clean stack's structure, with no search for lower forms. Against 10 measured activation energies of H₂'s reaction with dangling bonds and of the H's loss, with zero-point terms, HSE06 was 0.35 eV off on average (16% of their size). That missed our marks, but beat predicting no change between like cases. The others' mean misses were: HISS 0.36 eV (17%), r²SCAN 0.39 eV (18%). At the Si and Ge of a channel, its barriers counted from H₂ in the gas were on average 0.33 eV too low (21%), and its energies to free an H atom 0.48 eV too high (18%). Some of the measured barriers count from H₂ dissolved in the oxide, which could move that first error by 0.1 eV (6%) either way. Those are all in Si, SiGe, SiC or SiO₂, and no other material's, passivant's or step's energy was checked."], "members": [{"member": "at a depth of -0.1 Å (O197, which was bonded to four O)", "HSE06": 1.6, "HISS": 1.67, "r²SCAN": 1.42, "r²SCAN+rVV10": 1.4, "RPBE": 1.67}, {"member": "at a depth of 0.0 Å (O189, which was bonded to four O)", "note": "In HSE06 and r²SCAN the program warned that an end may lie above its minimum, which would make the barrier from it too low. In HSE06 the path passes a well of at least 0.51 eV, so it is more than one step, and only one of its tops was climbed. In HSE06 the path dips at least 0.51 eV under its end on that side of the top, so the barrier from that dip is higher. In r²SCAN the path passes a well of at least 0.48 eV, so it is more than one step, and only one of its tops was climbed. In r²SCAN the path dips at least 0.06 eV under its start on that side of the top, so the barrier from that dip is higher. In r²SCAN the path dips at least 0.48 eV under its end on that side of the top, so the barrier from that dip is higher. In r²SCAN another route's start, with the reactants placed otherwise, lies 0.12 eV under this one's, so the barrier from there is that much higher.", "HSE06": 1.53, "HISS": 1.61, "r²SCAN": 1.4, "r²SCAN+rVV10": 1.41, "RPBE": 1.48}, {"member": "at a depth of 1.3 Å (O238, which was bonded to four O)", "HSE06": 1.53, "HISS": 1.63, "r²SCAN": 1.45, "r²SCAN+rVV10": 1.47, "RPBE": 1.42}, {"member": "at a depth of 5.9 Å (O201, which was bonded to four O)", "HSE06": 0.8, "HISS": 0.86, "r²SCAN": 0.65, "r²SCAN+rVV10": 0.65, "RPBE": 0.6}], "agreement": {"margin": 0.05, "all methods": {"on_each_member's_sign": {"agree": 4, "disagree": 0}, "on_each_pair's_order": {"agree": 3, "disagree": 2, "too_close_to_tell": 1}}, "HISS against HSE06": {"on_each_member's_sign": {"agree": 4, "disagree": 0}, "on_each_pair's_order": {"agree": 4, "disagree": 0, "too_close_to_tell": 2}, "mean_difference": 0.0775, "mean_absolute_difference_as_percent_of_the_mean_size": 5.7, "mean_absolute_difference_in_changes_between_members_as_percent_of_their_mean_size": 5.4}, "r²SCAN against HSE06": {"on_each_member's_sign": {"agree": 4, "disagree": 0}, "on_each_pair's_order": {"agree": 3, "disagree": 0, "too_close_to_tell": 3}, "mean_difference": -0.135, "mean_absolute_difference_as_percent_of_the_mean_size": 9.9, "mean_absolute_difference_in_changes_between_members_as_percent_of_their_mean_size": 13.3}, "r²SCAN+rVV10 against HSE06": {"on_each_member's_sign": {"agree": 4, "disagree": 0}, "on_each_pair's_order": {"agree": 3, "disagree": 1, "too_close_to_tell": 2}, "mean_difference": -0.133, "mean_absolute_difference_as_percent_of_the_mean_size": 9.7, "mean_absolute_difference_in_changes_between_members_as_percent_of_their_mean_size": 18.8}, "RPBE against HSE06": {"on_each_member's_sign": {"agree": 4, "disagree": 0}, "on_each_pair's_order": {"agree": 5, "disagree": 0, "too_close_to_tell": 1}, "mean_difference": -0.0725, "mean_absolute_difference_as_percent_of_the_mean_size": 7.9, "mean_absolute_difference_in_changes_between_members_as_percent_of_their_mean_size": 36.2}}}, {"quantity": "the reverse barrier, in eV", "methods_and_checks": ["Plane-wave PAW DFT, with waves that fade out about a cutoff of 510 eV and end at 561, the one k-point (¼, ¼, ¼) and 0.01 eV of Gaussian smearing. A learned potential proposed each route, and r²SCAN and HSE06 each relaxed its ends and its elastic band, unless a member's note says otherwise. The other hybrids are single points on HSE06's path, and the other functionals on r²SCAN's. Each member has its own lowest route, so the partner atoms can differ, as well as what the series changes. A route has a start and an end. Each is this route's own local minimum, with the reactants or the products side by side, and their lowest form can lie well under it. A site alone was relaxed once from the clean stack's structure, with no search for lower forms. Against 10 measured activation energies of H₂'s reaction with dangling bonds and of the H's loss, with zero-point terms, HSE06 was 0.35 eV off on average (16% of their size). That missed our marks, but beat predicting no change between like cases. The others' mean misses were: HISS 0.36 eV (17%), r²SCAN 0.39 eV (18%). At the Si and Ge of a channel, its barriers counted from H₂ in the gas were on average 0.33 eV too low (21%), and its energies to free an H atom 0.48 eV too high (18%). Some of the measured barriers count from H₂ dissolved in the oxide, which could move that first error by 0.1 eV (6%) either way. Those are all in Si, SiGe, SiC or SiO₂, and no other material's, passivant's or step's energy was checked."], "members": [{"member": "at a depth of -0.1 Å (O197, which was bonded to four O)", "HSE06": 2.0, "HISS": 2.24, "r²SCAN": 1.99, "r²SCAN+rVV10": 1.97, "RPBE": 1.69}, {"member": "at a depth of 0.0 Å (O189, which was bonded to four O)", "note": "In HSE06 and r²SCAN the program warned that an end may lie above its minimum, which would make the barrier from it too low. In HSE06 the path passes a well of at least 0.51 eV, so it is more than one step, and only one of its tops was climbed. In HSE06 the path dips at least 0.51 eV under its end on that side of the top, so the barrier from that dip is higher. In r²SCAN the path passes a well of at least 0.48 eV, so it is more than one step, and only one of its tops was climbed. In r²SCAN the path dips at least 0.06 eV under its start on that side of the top, so the barrier from that dip is higher. In r²SCAN the path dips at least 0.48 eV under its end on that side of the top, so the barrier from that dip is higher. In r²SCAN another route's start, with the reactants placed otherwise, lies 0.12 eV under this one's, so the barrier from there is that much higher.", "HSE06": 1.64, "HISS": 1.81, "r²SCAN": 1.6, "r²SCAN+rVV10": 1.59, "RPBE": 1.39}, {"member": "at a depth of 1.3 Å (O238, which was bonded to four O)", "HSE06": 2.97, "HISS": 3.2, "r²SCAN": 2.95, "r²SCAN+rVV10": 2.93, "RPBE": 2.79}, {"member": "at a depth of 5.9 Å (O201, which was bonded to four O)", "HSE06": 2.69, "HISS": 2.93, "r²SCAN": 2.61, "r²SCAN+rVV10": 2.59, "RPBE": 2.33}], "agreement": {"margin": 0.05, "all methods": {"on_each_member's_sign": {"agree": 4, "disagree": 0}, "on_each_pair's_order": {"agree": 6, "disagree": 0}}, "HISS against HSE06": {"on_each_member's_sign": {"agree": 4, "disagree": 0}, "on_each_pair's_order": {"agree": 6, "disagree": 0}, "mean_difference": 0.22, "mean_absolute_difference_as_percent_of_the_mean_size": 9.5, "mean_absolute_difference_in_changes_between_members_as_percent_of_their_mean_size": 4.7}, "r²SCAN against HSE06": {"on_each_member's_sign": {"agree": 4, "disagree": 0}, "on_each_pair's_order": {"agree": 6, "disagree": 0}, "mean_difference": -0.0375, "mean_absolute_difference_as_percent_of_the_mean_size": 1.6, "mean_absolute_difference_in_changes_between_members_as_percent_of_their_mean_size": 4.9}, "r²SCAN+rVV10 against HSE06": {"on_each_member's_sign": {"agree": 4, "disagree": 0}, "on_each_pair's_order": {"agree": 6, "disagree": 0}, "mean_difference": -0.055, "mean_absolute_difference_as_percent_of_the_mean_size": 2.4, "mean_absolute_difference_in_changes_between_members_as_percent_of_their_mean_size": 4.7}, "RPBE against HSE06": {"on_each_member's_sign": {"agree": 4, "disagree": 0}, "on_each_pair's_order": {"agree": 6, "disagree": 0}, "mean_difference": -0.275, "mean_absolute_difference_as_percent_of_the_mean_size": 11.8, "mean_absolute_difference_in_changes_between_members_as_percent_of_their_mean_size": 12.8}}}, {"quantity": "the reaction energy, in eV", "methods_and_checks": ["Plane-wave PAW DFT, with waves that fade out about a cutoff of 510 eV and end at 561, the one k-point (¼, ¼, ¼) and 0.01 eV of Gaussian smearing. A learned potential proposed each route, and r²SCAN and HSE06 each relaxed its ends and its elastic band, unless a member's note says otherwise. The other hybrids are single points on HSE06's path, and the other functionals on r²SCAN's. Each member has its own lowest route, so the partner atoms can differ, as well as what the series changes. A route has a start and an end. Each is this route's own local minimum, with the reactants or the products side by side, and their lowest form can lie well under it. A site alone was relaxed once from the clean stack's structure, with no search for lower forms. Against 10 measured activation energies of H₂'s reaction with dangling bonds and of the H's loss, with zero-point terms, HSE06 was 0.35 eV off on average (16% of their size). That missed our marks, but beat predicting no change between like cases. The others' mean misses were: HISS 0.36 eV (17%), r²SCAN 0.39 eV (18%). At the Si and Ge of a channel, its barriers counted from H₂ in the gas were on average 0.33 eV too low (21%), and its energies to free an H atom 0.48 eV too high (18%). Some of the measured barriers count from H₂ dissolved in the oxide, which could move that first error by 0.1 eV (6%) either way. Those are all in Si, SiGe, SiC or SiO₂, and no other material's, passivant's or step's energy was checked."], "members": [{"member": "at a depth of -0.1 Å (O197, which was bonded to four O)", "HSE06": -0.41, "HISS": -0.57, "r²SCAN": -0.57, "r²SCAN+rVV10": -0.57, "RPBE": -0.02}, {"member": "at a depth of 0.0 Å (O189, which was bonded to four O)", "note": "In HSE06 and r²SCAN the program warned that an end may lie above its minimum, which would make the barrier from it too low. In HSE06 the path passes a well of at least 0.51 eV, so it is more than one step, and only one of its tops was climbed. In HSE06 the path dips at least 0.51 eV under its end on that side of the top, so the barrier from that dip is higher. In r²SCAN the path passes a well of at least 0.48 eV, so it is more than one step, and only one of its tops was climbed. In r²SCAN the path dips at least 0.06 eV under its start on that side of the top, so the barrier from that dip is higher. In r²SCAN the path dips at least 0.48 eV under its end on that side of the top, so the barrier from that dip is higher. In r²SCAN another route's start, with the reactants placed otherwise, lies 0.12 eV under this one's, so the barrier from there is that much higher.", "HSE06": -0.11, "HISS": -0.2, "r²SCAN": -0.2, "r²SCAN+rVV10": -0.18, "RPBE": 0.09}, {"member": "at a depth of 1.3 Å (O238, which was bonded to four O)", "HSE06": -1.43, "HISS": -1.58, "r²SCAN": -1.5, "r²SCAN+rVV10": -1.46, "RPBE": -1.37}, {"member": "at a depth of 5.9 Å (O201, which was bonded to four O)", "HSE06": -1.89, "HISS": -2.07, "r²SCAN": -1.96, "r²SCAN+rVV10": -1.93, "RPBE": -1.73}], "agreement": {"margin": 0.05, "all methods": {"on_each_member's_sign": {"agree": 2, "disagree": 1, "too_close_to_tell": 1}, "on_each_pair's_order": {"agree": 6, "disagree": 0}}, "HISS against HSE06": {"on_each_member's_sign": {"agree": 4, "disagree": 0}, "on_each_pair's_order": {"agree": 6, "disagree": 0}, "mean_difference": -0.145, "mean_absolute_difference_as_percent_of_the_mean_size": 15.1, "mean_absolute_difference_in_changes_between_members_as_percent_of_their_mean_size": 4.4}, "r²SCAN against HSE06": {"on_each_member's_sign": {"agree": 4, "disagree": 0}, "on_each_pair's_order": {"agree": 6, "disagree": 0}, "mean_difference": -0.0975, "mean_absolute_difference_as_percent_of_the_mean_size": 10.2, "mean_absolute_difference_in_changes_between_members_as_percent_of_their_mean_size": 4.6}, "r²SCAN+rVV10 against HSE06": {"on_each_member's_sign": {"agree": 4, "disagree": 0}, "on_each_pair's_order": {"agree": 6, "disagree": 0}, "mean_difference": -0.075, "mean_absolute_difference_as_percent_of_the_mean_size": 7.8, "mean_absolute_difference_in_changes_between_members_as_percent_of_their_mean_size": 6.6}, "RPBE against HSE06": {"on_each_member's_sign": {"agree": 2, "disagree": 1, "too_close_to_tell": 1}, "on_each_pair's_order": {"agree": 6, "disagree": 0}, "mean_difference": 0.202, "mean_absolute_difference_as_percent_of_the_mean_size": 21.1, "mean_absolute_difference_in_changes_between_members_as_percent_of_their_mean_size": 16.2}}}, {"quantity": "the top's height over the separated reactants, with the site neutral, any molecule in the gas and any carrier at the band edge of Si, in eV", "methods_and_checks": ["Plane-wave PAW DFT, with waves that fade out about a cutoff of 510 eV and end at 561, the one k-point (¼, ¼, ¼) and 0.01 eV of Gaussian smearing. A learned potential proposed each route, and r²SCAN and HSE06 each relaxed its ends and its elastic band, unless a member's note says otherwise. The other hybrids are single points on HSE06's path, and the other functionals on r²SCAN's. Each member has its own lowest route, so the partner atoms can differ, as well as what the series changes. A route has a start and an end. Each is this route's own local minimum, with the reactants or the products side by side, and their lowest form can lie well under it. A site alone was relaxed once from the clean stack's structure, with no search for lower forms. Against 10 measured activation energies of H₂'s reaction with dangling bonds and of the H's loss, with zero-point terms, HSE06 was 0.35 eV off on average (16% of their size). That missed our marks, but beat predicting no change between like cases. The others' mean misses were: HISS 0.36 eV (17%), r²SCAN 0.39 eV (18%). At the Si and Ge of a channel, its barriers counted from H₂ in the gas were on average 0.33 eV too low (21%), and its energies to free an H atom 0.48 eV too high (18%). Some of the measured barriers count from H₂ dissolved in the oxide, which could move that first error by 0.1 eV (6%) either way. Those are all in Si, SiGe, SiC or SiO₂, and no other material's, passivant's or step's energy was checked."], "members": [{"member": "at a depth of -0.1 Å (O197, which was bonded to four O)", "HSE06": 1.34, "HISS": 1.39, "r²SCAN": 1.05, "r²SCAN+rVV10": 0.9, "RPBE": 1.56}, {"member": "at a depth of 0.0 Å (O189, which was bonded to four O)", "note": "In HSE06 and r²SCAN the program warned that an end may lie above its minimum, which would make the barrier from it too low. In HSE06 the path passes a well of at least 0.51 eV, so it is more than one step, and only one of its tops was climbed. In HSE06 the path dips at least 0.51 eV under its end on that side of the top, so the barrier from that dip is higher. In r²SCAN the path passes a well of at least 0.48 eV, so it is more than one step, and only one of its tops was climbed. In r²SCAN the path dips at least 0.06 eV under its start on that side of the top, so the barrier from that dip is higher. In r²SCAN the path dips at least 0.48 eV under its end on that side of the top, so the barrier from that dip is higher. In r²SCAN another route's start, with the reactants placed otherwise, lies 0.12 eV under this one's, so the barrier from there is that much higher.", "HSE06": 1.66, "HISS": 1.69, "r²SCAN": 1.32, "r²SCAN+rVV10": 1.16, "RPBE": 1.92}, {"member": "at a depth of 1.3 Å (O238, which was bonded to four O)", "HSE06": 1.7, "HISS": 1.72, "r²SCAN": 1.41, "r²SCAN+rVV10": 1.26, "RPBE": 2.04}, {"member": "at a depth of 5.9 Å (O201, which was bonded to four O)", "HSE06": 1.71, "HISS": 1.73, "r²SCAN": 1.31, "r²SCAN+rVV10": 1.15, "RPBE": 2.01}], "agreement": {"margin": 0.05, "all methods": {"on_each_member's_sign": {"agree": 4, "disagree": 0}, "on_each_pair's_order": {"agree": 3, "disagree": 0, "too_close_to_tell": 3}}, "HISS against HSE06": {"on_each_member's_sign": {"agree": 4, "disagree": 0}, "on_each_pair's_order": {"agree": 3, "disagree": 0, "too_close_to_tell": 3}, "mean_difference": 0.03, "mean_absolute_difference_as_percent_of_the_mean_size": 1.9, "mean_absolute_difference_in_changes_between_members_as_percent_of_their_mean_size": 8.7}, "r²SCAN against HSE06": {"on_each_member's_sign": {"agree": 4, "disagree": 0}, "on_each_pair's_order": {"agree": 3, "disagree": 0, "too_close_to_tell": 3}, "mean_difference": -0.33, "mean_absolute_difference_as_percent_of_the_mean_size": 20.6, "mean_absolute_difference_in_changes_between_members_as_percent_of_their_mean_size": 33.0}, "r²SCAN+rVV10 against HSE06": {"on_each_member's_sign": {"agree": 4, "disagree": 0}, "on_each_pair's_order": {"agree": 3, "disagree": 0, "too_close_to_tell": 3}, "mean_difference": -0.485, "mean_absolute_difference_as_percent_of_the_mean_size": 30.3, "mean_absolute_difference_in_changes_between_members_as_percent_of_their_mean_size": 36.5}, "RPBE against HSE06": {"on_each_member's_sign": {"agree": 4, "disagree": 0}, "on_each_pair's_order": {"agree": 3, "disagree": 0, "too_close_to_tell": 3}, "mean_difference": 0.28, "mean_absolute_difference_as_percent_of_the_mean_size": 17.5, "mean_absolute_difference_in_changes_between_members_as_percent_of_their_mean_size": 34.8}}}]}